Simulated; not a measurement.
{"formula": "BaSb2B2O7", "space_group": "R32", "property": "point defect", "of": {"defect": "interstitial H"}, "method": {"name": "HSE06 supercell at one k-point, with the atoms held where r²SCAN left them after a search in PBEsol, and corrected for its size", "program": "VASP 6.6.1, with our DFT code for the band gap and the permittivities, and pydefect 0.10.1 for the correction"}, "notes": ["Charges from +1 to −1 were calculated, in a supercell of 72 atoms whose images lie 10.2 Å apart. There, at one mean-value k-point, away from Γ, VASP relaxed twelve defect structures with PBEsol, and then, with r²SCAN, the best at each charge that the defect held. A relaxation stops, often at its first step in the second functional, once it is predicted to gain under 4 meV more in the first or 8 meV in the second, and that gain is counted. One that runs out of steps may have up to 50 meV left. The size correction (after Kumagai and Oba) uses a static permittivity of 12.1 to 14.1 by axis.", "VASP then ran HSE06 on four of the defect's structures and on the perfect cell, with the atoms held. Those are the states that were stable in r²SCAN or might become so, and the hybrid hasn't tested any other charge. The valence-band top is the perfect cell's highest level, moved by r²SCAN's step from its k-point to the true top, and the gap of 3.6 eV is HSE06's by our DFT code. These values leave out spin–orbit coupling, which hardly changes the ground state's gap.", "Only its likeliest places were calculated, so a lower one may have been missed. Only the nearest neighbours are listed, so longer bonds may be left out.", "The remaining notes are on the crystal's structure and ground state.", "The gap in r²SCAN is typically 20 to 30% too narrow, by our tests."], "caution": "Some of these results are doubtful; see the notes after them.", "structure": {"cell": {"a": 5.102, "c": 22.035}, "sites": [["Ba", "3a", 0, 0, 0], ["Sb", "6c", 0, 0, 0.209], ["B", "6c", 0, 0, 0.4337], ["O", "3b", 0, 0, 0.5], ["O", "18f", 0.0282, 0.5672, 0.0749]], "relaxed_in": "r²SCAN", "starting_structure": "a calculated one, made by putting other elements into a structure from the Materials Project or the Crystallography Open Database and relaxing it with the learned potential PET-OMat"}, "values": {"host_band_gap_eV": 3.59, "stable_charges": null, "transition_levels": [{"charges": "+1/0", "above_valence_band_eV": null, "below_conduction_band_eV": null}, {"charges": "0/-1", "above_valence_band_eV": null, "below_conduction_band_eV": null}]}, "ground_state": {"method": "r²SCAN", "program": "our DFT code", "energy_above_hull_meV_per_atom": 8, "magnetic_order": "none"}, "notes_on_the_results": {"notes": ["As the Fermi level rises through the gap, the defect's charge seems to go from +1 to 0, then −1. (+1/0) isn't settled: at a charge of 0, the study in r²SCAN, with self-interaction taken out, traps its electron, and the hybrid binds it less than that study does, and by under 0.6 eV if at all, on a structure from that study. Whatever that state's energy, the charges +1 and −1 cross 3.03 eV above the valence-band top and 0.55 eV below the conduction-band bottom, so the donor level is at least that deep. (0/−1) isn't settled: at a charge of 0, the study in r²SCAN, with self-interaction taken out, traps its electron, and the hybrid binds it less than that study does, and by under 0.6 eV if at all, on a structure from that study. The charge of −1 may not be stable at all, since the state at a charge of 0 may lie lower.", "Counting from the valence-band top, the study from r²SCAN's energies, in the same gap, has (+1/0) at 2.60 eV; (0/−1) unsettled at 3.40 eV. That study's energy at a charge of 0 isn't plain r²SCAN's, whose self-interaction tends to spread a carrier. The trapped electron's energy is taken from its orbital, as calculated in the same structure without that carrier. Not all of that study's levels are settled.", "At a charge of +1, it has 1 O at 0.99 Å. At a charge of −1, it has 1 O at 0.98 Å.", "With self-interaction taken out, the study in r²SCAN traps an electron 0.99 eV from the conduction-band bottom, at a charge of 0. Methods can differ by half an eV or more on such a carrier, even on one structure.", "These further numbers aren't settled. A state at a charge of 0 isn't counted, since a carrier is bound less than in r²SCAN with its self-interaction taken out. If it is counted, then by HSE06's own states, at +1, 0 and −1, (+1/0) lies 0.57 eV below the conduction-band bottom, and (0/−1) lies 0.54 eV below the conduction-band bottom.", "HSE06 often makes so wide a gap too narrow, by a few tenths of an eV or, in the widest, by over 2 eV, so levels may lie further from one edge or both than is given, and one just inside the true gap may be missed."], "on_the_method": {"known_error": "This sort of defect wasn't checked systematically, but donors' levels deeper than 0.1 eV were 0.3 eV from measured ones on average, and anion vacancies' 0.5 eV."}}, "run_times": {"this_property": ["Our DFT code, r²SCAN single point (12 atoms, 64 k-points): 6 s on 4 vCPUs (AMD EPYC).", "Our DFT code, HSE06 single point with band energies (12 atoms, 64 k-points, bands at 4 k-points): 79 s on 16 vCPUs (Intel Xeon).", "Our DFT code, r²SCAN single point with band energies (12 atoms, 108 k-points, bands at 4 k-points): 10 s on 4 vCPUs (Intel Xeon).", "Our DFT code, r²SCAN DFPT Γ-point phonons, permittivity and Born charges with their ground state (12 atoms, 64 k-points, further k-points of its own for the field's response): 96 s on 4 vCPUs (Intel Xeon Platinum 8175M).", "Our DFT code, r²SCAN DFPT Γ-point phonons with their ground state (12 atoms, 196 k-points): 26 s on 16 vCPUs (Intel Xeon).", "pydefect, finite-size charge corrections, 18 runs: 2 to 3 s each on 4 vCPUs, summing to 39 s.", "Its runs, timed or not, include those on the perfect crystal, and the semilocal search for the defect's structures."]}}